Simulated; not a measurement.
{"formula": "NaOsF8", "space_group": "P4/nmm", "property": "band gap", "method": {"name": "HSE06, without phonons or spin–orbit coupling", "program": "dft", "known_error": "In our one test on a magnet of a 4d or 5d metal HSE06's gap was about 2 eV wider than the measured one, and in 44 magnetic insulators of 3d metals it missed by 0.7 eV on average."}, "notes": ["Whether the gap is direct is judged in the zone of the magnetic cell, which is twice as large as the crystal's primitive cell and folds its bands.", "Excitations within a partly filled d shell can absorb light far below this gap.", "Spin–orbit coupling, which is left out, may change this gap.", "An atomic sphere holds only a third to three quarters of a 4d or 5d ion's spin.", "The remaining notes are on the crystal's structure and ground state.", "The magnetic orders were compared without spin–orbit coupling, which is strong on Os, and can change which is lowest.", "r²SCAN can choose the wrong magnetic order, or give one to a crystal that really has none."], "structure": {"origin_choice": 2, "cell": {"a": 7.114, "c": 4.799}, "sites": [["Na", "2a", 0.75, 0.25, 0], ["Os", "2c", 0.25, 0.25, 0.3994], ["F", "8i", 0.25, 0.0231, 0.6057], ["F", "8j", 0.0911, 0.0911, 0.1828]], "relaxed_in": "r²SCAN", "starting_structure": "a guess, made by putting other elements into another crystal's structure, and relaxing or resizing it with learned potentials"}, "values": {"band_gap_eV": 2.82, "gap_type": "indirect", "least_direct_gap_eV": 2.85, "band_gap_with_spin_orbit_eV": null, "sizes_of_the_largest_moments_within_atomic_spheres_μB": {"Os": 0.51}}, "ground_state": {"method": "r²SCAN", "program": "dft", "energy_above_hull_meV_per_atom": 0, "band_gap_eV": 1.35, "band_gap_with_spin_orbit_eV": 1.3, "magnetic_order": "antiferromagnetic"}, "notes_on_the_results": {"notes": ["HSE06 with spin–orbit coupling isn't set up here for magnets. The change that the coupling makes in r²SCAN would leave a gap of 2.77 eV, but what it does to this partly filled shell there needn't hold in HSE06."]}, "run_times": {"this_property": ["HSE06 single point with band energies (40 atoms, 3×3×3 k-mesh, bands at 6 k-points, spin-polarised): 1.8 min on 32 vCPUs (Intel Xeon)."]}}